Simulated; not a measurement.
{"formula": "Sr2ZnP2", "space_group": "Ibam", "property": "point defect", "of": {"defect": "interstitial Sr"}, "method": {"name": "r²SCAN+rVV10 supercell at one k-point, searched from several starting structures in PBEsol, corrected for its size, and set against HSE06's band edges", "program": "VASP 6.6.1, with our DFT code for the band edges and the permittivity, and pydefect 0.10.1 for the correction"}, "notes": ["Charges from +2 to 0 were calculated, in a supercell of 50 atoms whose images lie 11.6 Å apart. There, at one mean-value k-point, away from Γ, VASP relaxed six defect structures with PBEsol, and then, with r²SCAN+rVV10, the best at each charge that the defect held. A relaxation stops, often at its first step in the second functional, once it is predicted to gain under 4 meV more in the first or 8 meV in the second, and that gain is counted. One that runs out of steps may have up to 50 meV left. The size correction (after Kumagai and Oba) uses a static permittivity of 14 to 21 by axis.", "Only its likeliest places were calculated, so a lower one may have been missed. Only the nearest neighbours are listed, so longer bonds may be left out."], "caution": "Some of these results are doubtful; see the notes after them.", "structure": {"cell": {"a": 6.443, "b": 12.456, "c": 6.173}, "sites": [["Sr", "8j", 0.1912, 0.3594, 0], ["Zn", "4a", 0, 0, 0.25], ["P", "8j", 0.2089, 0.1109, 0]], "relaxed_in": "r²SCAN+rVV10", "starting_structure": "a calculated one from the Open Quantum Materials Database"}, "values": {"host_band_gap_eV": 1.4, "stable_charges": [2, 1, 0], "further_charges_may_be_stable": true, "transition_levels": [{"charges": "+2/+1", "above_valence_band_eV": 1.29, "below_conduction_band_eV": 0.11, "kind": "shallow donor"}, {"charges": "+1/0", "above_valence_band_eV": 1.37, "below_conduction_band_eV": 0.03, "kind": "shallow donor"}], "formation_energy_with_fermi_level_at_valence_band_top_eV": {"+2": 1.29, "+1": 2.58, "0": 3.95}, "formation_energy_with_fermi_level_in_mid_gap_eV": 2.69, "growth_for_these_energies": {"favours_the_defect": "most", "chemical_potentials_from_elements_at_0_K_eV": {"Sr": -0.9}, "in_equilibrium_with": ["solid Sr₄Zn₅₁ from the Materials Project", "solid Sr₃P₂ from the Materials Project"]}, "opposite_growth": {"chemical_potentials_from_elements_at_0_K_eV": {"Sr": -1.98}, "in_equilibrium_with": ["solid Sr₃Zn₂P₄ from Alexandria"], "adds_to_formation_energy_eV": 1.07}}, "ground_state": {"method": "r²SCAN+rVV10", "program": "our DFT code", "energy_above_hull_meV_per_atom": 0, "magnetic_order": "none"}, "notes_on_the_results": {"notes": ["Aligned by the mean electrostatic potential, HSE06's valence-band top lies 0.27 eV below r²SCAN+rVV10's, and its conduction-band bottom 0.14 eV above r²SCAN+rVV10's, whose gap is 0.99 eV with the supercell's settings. Unless it is said below, a deep level stays put while those edges move, so its depth changes by that edge's shift.", "The level (+2/+1) is shallow: no deeper state of its electron was found by a search that began in PBEsol, and a hydrogen-like model with a calculated band mass of 0.61 free-electron masses binds it by roughly 0.11 eV. The level (+1/0) is shallow: no deeper state of its electron was found by a search that began in PBEsol, and a hydrogen-like model with a calculated band mass of 0.61 free-electron masses binds it by roughly 0.028 eV.", "At a charge of +2, it has 4 P at 2.82 Å, 4 Sr at 3.12 Å and 2 Zn at 3.20 Å.", "From its element at 0 K, whatever else that would form, it costs 0.90 eV less.", "No run was made at a negative charge, since the search stops where PBEsol shows no level of the defect's own for more electrons, so such a state isn't ruled out.", "The remaining notes are on the crystal's structure and ground state.", "At its size, the gap in r²SCAN+rVV10 is typically 20 to 40% too narrow, by our tests, and can be under half the real one."], "on_the_method": {"known_error": "This sort of defect wasn't checked systematically, but donors' levels deeper than 0.1 eV were 0.4 eV from measured ones on average, and anion vacancies' 0.6 eV; formation energies were 0.5 eV off for Schottky and Frenkel pairs, nearly all in halides, and a like calculation of neutral oxygen vacancies was 0.8 eV off."}}, "run_times": {"this_property": ["Our DFT code, r²SCAN single point, 2 runs (10 atoms): 10 s (36 k-points) and 14 s (147 k-points) on 4 vCPUs (AMD EPYC).", "Our DFT code, r²SCAN single point with band energies, 2 runs (10 atoms, 36 k-points): 8 s (bands at 8 k-points) and 21 s (bands at 63 k-points) on 4 vCPUs (AMD EPYC).", "Our DFT code, HSE06 single point with band energies (10 atoms, 75 k-points, bands at 1 k-point): 2.1 min on 16 vCPUs (Intel Xeon).", "Our DFT code, r²SCAN single point with band energies (10 atoms, 75 k-points, bands at 4 k-points): 10 s on 4 vCPUs (Intel Xeon).", "Our DFT code, r²SCAN DFPT Γ-point phonons, permittivity and Born charges with their ground state (10 atoms, 96 k-points, further k-points of its own for the field's response): 40 s on 16 vCPUs (Intel Xeon).", "pydefect, finite-size charge corrections, 5 runs: 1 s each on 4 vCPUs (AMD EPYC), summing to 5 s.", "Its runs, timed or not, include those on the perfect crystal, and any on an element, but not those behind its hull of competing phases."]}}